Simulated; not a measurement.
{"formula": "Zr2FePdBi2", "space_group": "I-42d", "property": "relaxed structure and formation energy", "method": {"name": "r²SCAN", "program": "dft", "known_error": "On compounds other than oxides and halides in our tests, it missed measured formation enthalpies by 0.06 eV per atom and volumes by 1.6% on average. Its competing phases and elements may have used one too. Put on one zero, their energies agreed within 0.13 meV per atom in nine of ten, but about one magnetic run in fifty ended in another state."}, "notes": ["A learned potential took the relaxation's first steps, and DFT finished it. No distortion of lower symmetry was looked for, except any that an order of spins or orbitals brings, so the crystal may be unstable against one.", "The values with spin–orbit coupling rest on a further run, with no atom moved. All the others leave it out. In our tests on four compounds of Pb, formation energies lay 0.12 eV per atom below measured enthalpies on average without the coupling, and 0.03 below with it.", "The hull is built from a list of measured and predicted phases of these elements, in the same method. Most of those were relaxed by a learned potential and then loosely by DFT, which in a few left the potential's cell as it was.", "In our tests the cohesive energies of 22 transition metals missed by 0.4 eV per atom on average, and a compound carries its elements' errors in proportion.", "Without spin–orbit coupling, which lowers free atoms of Tl, Pb, Bi and Po, the cohesive energy is too high.", "Our list of phases has no other structure of this formula, so none was compared.", "r²SCAN puts the magnetic metals Cr, Fe and Co too low in energy beside many of their compounds, so one that has been made can seem unstable, most of all where that element is among its competing phases. In our tests, the formation energies of CoSb, Co₂P, Zr₂Co, HfCo₂, FeGe, FeSi and Cr₃Si lay about 0.1 to 0.2 eV per atom above measured ones, but those of Pt's alloys with Cr or Fe (CrPt₃, FePt, FePt₃ and Fe₃Pt) lay about as far below."], "caution": "Some of these results are doubtful; see the notes after them.", "structure": {"cell": {"a": 6.357, "c": 12.594}, "sites": [["Zr", "8d", 0.2371, 0.25, 0.125], ["Fe", "4a", 0, 0, 0], ["Pd", "4b", 0, 0, 0.5], ["Bi", "8d", 0.7626, 0.25, 0.125]], "relaxed_in": "r²SCAN", "before_relaxation": {"source": "a calculated one from the Open Quantum Materials Database", "space_group": "I-42d", "cell": {"a": 6.398, "c": 12.672}, "sites": [["Zr", "8d", 0.2367, 0.25, 0.125], ["Fe", "4a", 0, 0, 0], ["Pd", "4b", 0, 0, 0.5], ["Bi", "8d", 0.7619, 0.25, 0.125]]}}, "values": {"formation_energy_eV_per_atom": -0.412, "energy_above_hull_meV_per_atom": null, "cohesive_energy_eV_per_atom": 4.53, "band_gap_eV": 0.78, "gap_is_direct": false, "least_direct_gap_eV": 1.03, "density_g_per_cm3": 9.96, "volume_Å3_per_atom": 21.2, "magnetic_order": "none", "formation_energy_with_spin_orbit_eV_per_atom": -0.366, "band_gap_with_spin_orbit_eV": 0.76, "least_direct_gap_with_spin_orbit_eV": 1.01, "dimensions_of_bonding": 3, "is_polar": false, "nearest_neighbours_Å": {"Fe–Bi": 2.7, "Zr–Fe": 2.7, "Pd–Bi": 2.79}, "neighbours": {"Zr": "2 Fe at 2.70 Å, 2 Pd at 2.79 Å and 6 Bi at 3.02 to 3.34 Å", "Fe": "4 Zr at 2.70 Å and 4 Bi at 2.70 Å", "Pd": "4 Bi at 2.79 Å and 4 Zr at 2.79 Å", "Bi": "2 Fe at 2.70 Å, 2 Pd at 2.79 Å and 6 Zr at 3.02 to 3.34 Å"}, "lowest_mixture_of_other_formulas": null, "energy_above_that_mixture_meV_per_atom": null}, "notes_on_the_results": {"notes": ["The formation energy is relative to ω-Zr (lower in r²SCAN than its usual form), ferromagnetic bcc Fe, fcc Pd (ferromagnetic in r²SCAN, unlike the real metal; the moments lower it by about 10 meV per atom) and rhombohedral Bi.", "No moments survive from a start with parallel spins.", "The band gap is indirect, from the zone-boundary point k = (0.5, 0.5, 0) to a point near k = (0, 0, 0.76). The least direct gap lies at Γ. Here k is in the reciprocal axes of the conventional cell.", "Spin–orbit coupling narrows the gap in r²SCAN little, if at all. In our tests on such compounds of Pb, Bi or Po, that gap was typically 20 to 30% narrower than HSE06's, which may itself be too wide."]}, "run_times": {"relaxation_and_ground_state": ["The learned potential PET-OMat, first guess at the structure, which DFT may not use (12 atoms): 15 s on 4 vCPUs (AMD EPYC).", "r²SCAN single point, 4 runs (12 atoms): from 26 s (147 k-points) to 41 s (36 k-points, spin-polarised) on 4 vCPUs (AMD EPYC), summing to 2.1 min.", "r²SCAN relaxation (12 atoms, 75 k-points, 5 steps): 43 s on 4 vCPUs (AMD EPYC).", "r²SCAN single point with band energies (12 atoms, 5×5×5 k-mesh, bands at 63 k-points): 17 s on 16 vCPUs (AMD EPYC).", "r²SCAN single point with band energies (12 atoms, 5×5×5 k-mesh, bands at 13 k-points): 34 s on 4 vCPUs (AMD EPYC).", "r²SCAN+SOC single point with band energies (12 atoms, 75 k-points, bands at 10 k-points): 28 s on 16 vCPUs (AMD EPYC).", "Together these used 27 vCPU-minutes."]}}